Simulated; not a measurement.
{"subject": "A step of wet etching: the Si–O bond of Si(CH₃)(OH)₂–OSiH₃, attacked in water by H₃O⁺ (hydrolysis), with no further water molecules", "context": "The cluster is a free molecule that stands for one site of a low-k organosilicate, with no lattice to hold it. The etchant is met in acid baths. Clusters and etchants are crossed systematically, so this needn't be a workable etch, and one step's rate isn't a film's etch rate.", "cluster_smiles": "C[Si:1](O)(O)[O:2][SiH3]", "etchant_smiles": "[OH3+:3]", "numbered_atoms": "1 is the centre, 2 leaves it, and 3 or an atom like it attacks. Protons on N, O, S and halogens are free to move, so the names are of the starting forms.", "total_charge": 1, "method": {"search": "A learned potential (OrbMol-v2), with a correction for the solvent that we fitted to DFT, searched at random for the complexes, intermediates and saddles, with protons passing directly or by way of the other molecules. It kept only paths on which the named etchant breaks the named bond, though a water may bind the centre too, and which leave the cluster's other bonds whole. So an attack by another of the molecules, on another bond or on a capping group may be faster. Most of that search ran on a quicker network that we taught to copy the potential, which then refined the lowest. All structures are closed shells, so no path by way of radicals, or of the solid's own electrons and holes, was searched.", "structures_and_vibrations": "B3LYP-D4 in PySCF, in a C-PCM continuum of water with SMD's radii (but at least 2 Å for metals), then converged the lowest candidates, followed each saddle downhill to both its ends by relaxations in short steps, and gave the vibrations, by differences of its forces. Its basis is def2-SVP on H to F, and def2-TZVP on heavier atoms without the main groups' f functions, with diffuse functions on N, chalcogens and halogens. Every structure, vibration and energy here is from DFT or beyond. ", "energies": "Final energies are single points by PySCF, in the def2-TZVPD basis with density fitting, in SMD's continuum of water at 25 °C, with SMD18's radii for Br and I and at least 2 Å for each metal. Elements past Kr have def2's scalar-relativistic core potentials, and there is no other relativity, no spin–orbit coupling and no counterpoise correction. The second continuum is C-PCM, with 1.2 times the van der Waals radii (1.32 Å for H, and at least 2.4 Å for metals) and no surface tensions. The values in a vacuum are on the same structures. There most ions with two or more negative charges don't bind their last electrons, which only the basis holds in. CCSD(T) is a composite estimate of its basis limit in a vacuum, with ωB97M-V's solvation energy added: Hartree–Fock in quadruple zeta, MP2's correlation extrapolated from triple and quadruple zeta (both by PySCF), and Psi4's DLPNO-CCSD(T) less its local MP2 in triple zeta, with its normal cut-offs, but for a tight one on pairs and looser ones on triples. The bases are jun-cc-pV(n+d)Z for H, B to F and Al to Cl, cc-pwCVnZ for the d block, and aug-cc-pwCVnZ less its highest diffuse shell for the heavier p block, with core potentials from Cu on. The d block's outer cores and the heavier p block's d shells are correlated, and other cores are frozen. On 14 small reactions of ours, the local approximation was 0.014 eV (0.6% of their mean size) from canonical CCSD(T) on average, and at most 0.04 eV (3%), and bound every complex a little too weakly.", "charges_and_bond_orders": "Charges, Wiberg's bond orders (both in intrinsic atomic orbitals) and frontier levels are ωB97M-V's in SMD. Atoms are numbered by their lines in that point's own structure, and angles are in degrees.", "free_energies": "A free energy adds to each method's energy the zero-point and thermal terms of a rigid rotor and harmonic oscillator, with Grimme's free-rotor entropy for soft modes, at 1 mol/L. Each state is the lowest arrangement that was found for it, with no symmetry number or entropy of conformers, so values are for one bond. Changes of conformer and of hydrogen bonds, the moves of protons away from an intermediate's centre or within the reactants' and products' complexes, and a metal's uptake of water are all taken to be fast.", "barriers_and_rates": "The barrier is the largest rise in free energy along the path, from the separate reactants, their complex, or any intermediate that is reached before that rise's top. B3LYP-D4, with estimated thermal terms, judges which minima off the path are so reached. But where such a minimum seemed deep enough to raise the barrier, and its way in lay within about 30 kJ/mol of that top, ωB97M-V at 25 °C settles it for all methods. Every method's barrier is along the path that is lowest by ωB97M-V, which needn't be its own lowest. Rates are Eyring's, with no tunnelling or recrossing. The continuum is that of pure water at 25 °C at every temperature, which is a rough stand-in for a hot or concentrated bath, and its own entropy is counted in the energy. Bringing molecules together costs a gas's entropy here, so a barrier from the separate reactants probably grows too fast with temperature, by roughly 15 kJ/mol in 100 K, and these rates give no reliable activation energy."}, "known_errors": "These calculations missed their check against measurements, in every method. On 31 measured rates of molecules in water, ωB97M-V's barriers are 13 kJ/mol (17%) off on average, which is over a hundredfold in rate. It orders 49 of 53 clearly different pairs of molecules' rates rightly, but its differences are about as far off as the measured ones are large. Against 19 etch rates of Si, Ge and their compounds, each taken as one site's barrier, it's 27 kJ/mol (30%) off, and orders only 16 of 21 clear pairs rightly, so it doesn't predict selectivities. Its 22 activation energies are 30 kJ/mol (51%) too low on average. No molecule tested an oxidation, fluoride's attack on Si, or any bond of Si or Ge but Si–O, and nothing tested HfO₂, ZrO₂, a low-k film or any III–V compound but AlN. For Si–O bonds, ωB97M-V's barriers are 13 kJ/mol (19%) too high on average for four methylsiloxanes with H₃O⁺ and OH⁻, but 30 (30%) too low against six etch rates of silica. The continuum alone hydrates a small ion too weakly, so with few waters the separate reactants lie too high, by tens of kJ/mol where there are none, and the levels above them are too low. The barrier can still be much higher, with so little water to carry a proton or hydrate the group that leaves. Water's own path also runs in such a bath, so a barrier above water's doesn't mean that this etchant slows the step. In our own tests, three new searches in place of the one, with an earlier and less thorough way of following them up, moved 102 barriers by 4 kJ/mol (6%) on average, 13 of them by over 10, and by at most 26. Converging and vibrating the structures again in a triple-zeta basis on every atom moved 21 smaller cases' barriers by 1.2 kJ/mol (1.4%) on average, and by at most 4. The forces leave out the grid's response. Adding it, on a finer grid, moved 34 structures' free energies by 0.3 kJ/mol on average (0.4% of a typical barrier), and by at most 3.", "separate_reactants": {"about": "The zero of every level is the cluster alone at 1 mol/L, and the etchant together with its waters at 1 mol/L, each in the continuum.", "cluster": {"centre": "Si2", "centre's_charge": 1.86, "centre's_neighbours": [{"atoms": "Si2–O5", "group": "O(Si), which leaves", "length_ang": 1.635, "bond_order": 0.72, "charge": -1.02, "hydrogen_bonds_accepted": 0}, {"atoms": "Si2–C1", "group": "CH₃", "length_ang": 1.839, "bond_order": 0.8, "charge": -0.94, "angle_from_the_leaving_atom": 112}, {"atoms": "Si2–O3", "group": "OH", "length_ang": 1.648, "bond_order": 0.75, "charge": -0.91, "hydrogen_bonds_accepted": 0, "angle_from_the_leaving_atom": 110}, {"atoms": "Si2–O4", "group": "OH", "length_ang": 1.653, "bond_order": 0.74, "charge": -0.92, "hydrogen_bonds_accepted": 0, "angle_from_the_leaving_atom": 104}], "highest_filled_eV": -10.98, "lowest_empty_eV": 0.73}, "etchant_with_its_waters": {"molecules": "H₃O⁺", "highest_filled_eV": -15.674}}, "mechanism": "associative: the centre takes a new group, and the bond breaks afterwards", "lowest_path_found": [{"point": "the reactants' complex", "molecules": "Si₂CH₈O₃ + H₃O⁺", "free_energy_at_25_C_kJ_per_mol": {"ωB97M-V": -7.2, "PBE0-D3(BJ)": -16.2, "r²SCAN-D4": -13.1, "LC-ωPBE-D3(BJ)": -11.8, "CCSD(T)": -3.8, "ωB97M-V in C-PCM": -18.0}, "energy_without_thermal_terms_by_ωB97M-V_kJ_per_mol": -41.0, "centre": "Si2", "centre's_charge": 1.87, "centre's_neighbours": [{"atoms": "Si2–O5", "group": "O(Si), which leaves", "length_ang": 1.622, "bond_order": 0.74, "charge": -1.01, "hydrogen_bonds_accepted": 0}, {"atoms": "Si2–C1", "group": "CH₃", "length_ang": 1.833, "bond_order": 0.82, "charge": -0.94, "angle_from_the_leaving_atom": 114}, {"atoms": "Si2–O3", "group": "OH", "length_ang": 1.685, "bond_order": 0.64, "charge": -0.82, "hydrogen_bonds_accepted": 1, "angle_from_the_leaving_atom": 102}, {"atoms": "Si2–O4", "group": "OH", "length_ang": 1.636, "bond_order": 0.78, "charge": -0.9, "hydrogen_bonds_accepted": 0, "angle_from_the_leaving_atom": 111}], "imaginary_modes_counted_as_real_per_cm": ["16i"]}, {"point": "saddle 1", "what": "Between the two ends of its descents, Si2–O7 forms.", "unstable_mode_per_cm": "78i", "that_mode_mostly_changes": ["Si2–O7"], "free_energy_at_25_C_kJ_per_mol": {"ωB97M-V": 62.3, "PBE0-D3(BJ)": 63.8, "r²SCAN-D4": 67.4, "LC-ωPBE-D3(BJ)": 64.3, "CCSD(T)": 67.0, "ωB97M-V in C-PCM": 37.3}, "energy_without_thermal_terms_by_ωB97M-V_kJ_per_mol": 28.8, "centre": "Si2", "centre's_charge": 1.84, "centre's_neighbours": [{"atoms": "Si2–O5", "group": "OH(Si), which leaves", "length_ang": 1.805, "bond_order": 0.46, "charge": -0.8, "hydrogen_bonds_accepted": 0}, {"atoms": "Si2–C1", "group": "CH₃", "length_ang": 1.826, "bond_order": 0.85, "charge": -0.93, "angle_from_the_leaving_atom": 104}, {"atoms": "Si2–O3", "group": "OH", "length_ang": 1.627, "bond_order": 0.79, "charge": -0.89, "hydrogen_bonds_accepted": 0, "angle_from_the_leaving_atom": 92}, {"atoms": "Si2–O4", "group": "OH", "length_ang": 1.621, "bond_order": 0.82, "charge": -0.89, "hydrogen_bonds_accepted": 0, "angle_from_the_leaving_atom": 103}, {"atoms": "Si2–O7", "group": "OH₂", "length_ang": 2.752, "bond_order": 0.08, "charge": -0.77, "hydrogen_bonds_accepted": 0, "angle_from_the_leaving_atom": 168}], "other_imaginary_modes_counted_as_real_per_cm": ["34i"]}, {"point": "intermediate 1", "what": "an adduct", "molecules": "Si₂CH₁₁O₄⁺", "free_energy_at_25_C_kJ_per_mol": {"ωB97M-V": 50.7, "PBE0-D3(BJ)": 52.4, "r²SCAN-D4": 54.9, "LC-ωPBE-D3(BJ)": 51.0, "CCSD(T)": 56.0, "ωB97M-V in C-PCM": 31.1}, "energy_without_thermal_terms_by_ωB97M-V_kJ_per_mol": 4.1, "centre": "Si2", "centre's_charge": 1.81, "centre's_neighbours": [{"atoms": "Si2–O5", "group": "OH(Si), which leaves", "length_ang": 1.952, "bond_order": 0.35, "charge": -0.81, "hydrogen_bonds_accepted": 0}, {"atoms": "Si2–C1", "group": "CH₃", "length_ang": 1.847, "bond_order": 0.82, "charge": -0.93, "angle_from_the_leaving_atom": 92}, {"atoms": "Si2–O3", "group": "OH", "length_ang": 1.645, "bond_order": 0.77, "charge": -0.9, "hydrogen_bonds_accepted": 0, "angle_from_the_leaving_atom": 92}, {"atoms": "Si2–O4", "group": "OH", "length_ang": 1.647, "bond_order": 0.74, "charge": -0.89, "hydrogen_bonds_accepted": 0, "angle_from_the_leaving_atom": 84}, {"atoms": "Si2–O7", "group": "OH₂", "length_ang": 1.953, "bond_order": 0.37, "charge": -0.67, "hydrogen_bonds_accepted": 0, "angle_from_the_leaving_atom": 175}]}, {"point": "saddle 2", "what": "Between the two ends of its descents, Si2–O5 breaks.", "unstable_mode_per_cm": "115i", "that_mode_mostly_changes": ["Si2–O5"], "free_energy_at_25_C_kJ_per_mol": {"ωB97M-V": 54.8, "PBE0-D3(BJ)": 56.3, "r²SCAN-D4": 58.0, "LC-ωPBE-D3(BJ)": 56.6, "CCSD(T)": 62.0, "ωB97M-V in C-PCM": 36.2}, "energy_without_thermal_terms_by_ωB97M-V_kJ_per_mol": 14.5, "centre": "Si2", "centre's_charge": 1.83, "centre's_neighbours": [{"atoms": "Si2–O5", "group": "OH(Si), which leaves", "length_ang": 2.372, "bond_order": 0.17, "charge": -0.85, "hydrogen_bonds_accepted": 0}, {"atoms": "Si2–C1", "group": "CH₃", "length_ang": 1.835, "bond_order": 0.84, "charge": -0.93, "angle_from_the_leaving_atom": 85}, {"atoms": "Si2–O3", "group": "OH", "length_ang": 1.628, "bond_order": 0.79, "charge": -0.89, "hydrogen_bonds_accepted": 0, "angle_from_the_leaving_atom": 84}, {"atoms": "Si2–O4", "group": "OH", "length_ang": 1.632, "bond_order": 0.79, "charge": -0.89, "hydrogen_bonds_accepted": 0, "angle_from_the_leaving_atom": 83}, {"atoms": "Si2–O7", "group": "OH₂", "length_ang": 1.848, "bond_order": 0.43, "charge": -0.66, "hydrogen_bonds_accepted": 0, "angle_from_the_leaving_atom": 171}]}, {"point": "the products' complex", "molecules": "SiCH₇O₃⁺ + SiH₄O", "free_energy_at_25_C_kJ_per_mol": {"ωB97M-V": 24.5, "PBE0-D3(BJ)": 16.4, "r²SCAN-D4": 18.9, "LC-ωPBE-D3(BJ)": 20.5, "CCSD(T)": 29.6, "ωB97M-V in C-PCM": 3.0}, "energy_without_thermal_terms_by_ωB97M-V_kJ_per_mol": -3.8, "centre": "Si2", "centre's_charge": 1.88, "centre's_neighbours": [{"atoms": "Si2–O5", "group": "OH(Si), which leaves", "length_ang": 3.654, "bond_order": 0, "charge": -0.8, "hydrogen_bonds_accepted": 1}, {"atoms": "Si2–C1", "group": "CH₃", "length_ang": 1.827, "bond_order": 0.84, "charge": -0.95}, {"atoms": "Si2–O3", "group": "OH", "length_ang": 1.627, "bond_order": 0.81, "charge": -0.9, "hydrogen_bonds_accepted": 0}, {"atoms": "Si2–O4", "group": "OH", "length_ang": 1.629, "bond_order": 0.79, "charge": -0.89, "hydrogen_bonds_accepted": 0}, {"atoms": "Si2–O7", "group": "OH₂", "length_ang": 1.723, "bond_order": 0.56, "charge": -0.72, "hydrogen_bonds_accepted": 0}]}], "barrier": {"at_25_C_kJ_per_mol": {"ωB97M-V": 69.5, "PBE0-D3(BJ)": 80.0, "r²SCAN-D4": 80.4, "LC-ωPBE-D3(BJ)": 76.1, "CCSD(T)": 70.9, "ωB97M-V in C-PCM": 55.3}, "range_over_the_methods_kJ_per_mol": 25.1, "that_range_as_percent_of_ωB97M-V's_barrier": 36, "by_ωB97M-V_it_runs": "from the reactants' complex to saddle 1", "its_parts_by_ωB97M-V_kJ_per_mol": {"energy_in_a_vacuum": 15.3, "the_continuum": 54.5, "zero_point_energy": -2.1, "thermal_enthalpy": 0.4, "minus_T_times_entropy": 1.5}, "the_same_rise_by_the_structures'_B3LYP-D4_kJ_per_mol": 76.7}, "rates": [{"celsius": 25, "barrier_by_ωB97M-V_kJ_per_mol": 69.5, "log10_of_the_rate_per_second_with_1_mol_per_L_of_etchant": {"ωB97M-V": 0.6, "PBE0-D3(BJ)": -1.2, "r²SCAN-D4": -1.3, "LC-ωPBE-D3(BJ)": -0.5, "CCSD(T)": 0.4, "ωB97M-V in C-PCM": 3.1}, "log10_of_the_dilute_rate_constant_from_the_separate_reactants_by_ωB97M-V_L_per_mol_s": 1.9}, {"celsius": 80, "barrier_by_ωB97M-V_kJ_per_mol": 69.4, "log10_of_the_rate_per_second_with_1_mol_per_L_of_etchant": {"ωB97M-V": 2.6, "PBE0-D3(BJ)": 1.1, "r²SCAN-D4": 1.0, "LC-ωPBE-D3(BJ)": 1.6, "CCSD(T)": 2.1, "ωB97M-V in C-PCM": 4.7}}, {"celsius": 160, "barrier_by_ωB97M-V_kJ_per_mol": 76.6, "log10_of_the_rate_per_second_with_1_mol_per_L_of_etchant": {"ωB97M-V": 3.7, "PBE0-D3(BJ)": 3.4, "r²SCAN-D4": 3.1, "LC-ωPBE-D3(BJ)": 3.5, "CCSD(T)": 3.1, "ωB97M-V in C-PCM": 6.2}}], "net_reaction": {"about": "That bond's reaction with the neutral reagent, between separate molecules in the continuum with no explicit water, each at 1 mol/L but for water, which is pure. Against eight measured equilibria, ωB97M-V's net reactions are 28 kJ/mol (109%) too favourable for the four in which HF replaces a borate's OH, and 6 (47%) off on average for the rest.", "smiles": "C[Si](O)(O)O[SiH3] + O >> C[Si](O)(O)O + O[SiH3]", "free_energy_at_25_C_kJ_per_mol": {"ωB97M-V": 4.8, "PBE0-D3(BJ)": 5.0, "r²SCAN-D4": 4.0, "LC-ωPBE-D3(BJ)": 6.6, "CCSD(T)": 6.9, "ωB97M-V in C-PCM": 5.6}, "energy_without_thermal_terms_by_ωB97M-V_kJ_per_mol": 19.6}, "other_saddles_or_held_points": {"about": "These are the structures' own B3LYP-D4 energies, with no thermal terms, above the reactants' complex. None is on the paths above.", "list": [{"between": ["the reactants' complex", "an adduct"], "is_a_saddle": true, "energy_kJ_per_mol": 47.0, "changing_bonds_ang": ["Si–O 2.80"]}]}, "starts_in_the_search": 12440, "series": ["Si–OSiH₃, with OH or CH₃ on the centre, in which what changes is the number of CH₃ groups on the centre", "Si(OH)₂R–OSiH₃, in which what changes is the group R on the centre", "Si(CH₃)(OH)₂–OSiH₃ with each etchant"], "structures_ang": {"the separate cluster": ["C -0.397 -0.706 -1.971", "Si 0.187 -0.639 -0.228", "O 1.637 -1.423 -0.179", "O -0.876 -1.294 0.856", "O 0.368 0.902 0.288", "Si 0.000 2.008 1.450", "H -0.552 -1.749 -2.290", "H -1.351 -0.166 -2.078", "H 0.341 -0.245 -2.646", "H 2.095 -1.509 0.671", "H -1.137 -2.221 0.750", "H 0.542 1.575 2.761", "H 0.614 3.298 1.059", "H -1.471 2.168 1.558"], "the reactants' complex": ["C -2.312 0.492 0.604", "Si -0.775 0.733 -0.365", "O 0.463 1.365 0.587", "O -1.091 1.766 -1.594", "O -0.110 -0.639 -0.917", "Si 0.308 -2.229 -0.798", "O 2.683 0.404 1.059", "H -2.664 1.449 1.021", "H -2.134 -0.206 1.437", "H -3.109 0.079 -0.034", "H 0.349 2.223 1.029", "H 3.193 0.319 0.229", "H 0.831 -2.665 -2.112", "H -0.883 -3.032 -0.432", "H 1.355 -2.384 0.241", "H 2.577 -0.498 1.423", "H -0.391 2.011 -2.219", "H 1.710 0.812 0.839"], "saddle 1": ["C 0.135 -1.896 0.441", "Si -0.388 -0.214 -0.042", "O 0.176 1.109 0.718", "O -1.904 -0.180 -0.612", "O 0.608 0.140 -1.505", "Si 1.784 1.433 -1.748", "O -1.696 -0.231 2.379", "H -0.480 -2.285 1.264", "H 0.037 -2.573 -0.422", "H 1.190 -1.882 0.754", "H -0.140 1.260 1.624", "H -2.305 0.645 -0.929", "H 2.283 1.135 -3.101", "H 2.800 1.264 -0.699", "H 1.043 2.700 -1.667", "H -2.341 0.460 2.596", "H 0.460 -0.450 -2.273", "H -1.262 -0.437 3.222"], "intermediate 1": ["C -0.025 -1.309 1.432", "Si -0.534 -0.377 -0.079", "O -1.997 0.371 -0.160", "O 0.497 -0.241 -1.356", "O 0.346 1.251 0.542", "Si 1.605 2.120 -0.251", "O -1.450 -1.924 -0.841", "H 1.074 -1.325 1.502", "H -0.408 -0.798 2.330", "H -0.395 -2.344 1.442", "H -2.018 1.331 -0.032", "H 0.409 -0.830 -2.119", "H 1.875 3.241 0.673", "H 1.093 2.601 -1.545", "H 2.779 1.242 -0.385", "H -0.966 -2.765 -0.930", "H 0.092 1.561 1.431", "H -1.977 -1.806 -1.653"], "saddle 2": ["C 0.486 -1.193 1.408", "Si 0.834 0.110 0.163", "O 0.626 -0.373 -1.378", "O 0.813 1.700 0.528", "O -1.518 0.406 0.115", "Si -2.448 0.268 -1.281", "O 2.682 0.160 0.140", "H -0.236 -1.918 1.006", "H 0.057 -0.745 2.317", "H 1.407 -1.727 1.686", "H 1.072 0.089 -2.104", "H -0.059 2.107 0.640", "H -1.851 1.174 -2.281", "H -3.828 0.687 -0.943", "H -2.447 -1.129 -1.767", "H -1.957 0.287 0.973", "H 3.158 0.749 0.758", "H 3.210 -0.652 0.020"], "the products' complex": ["C 1.662 1.728 -1.467", "Si 1.245 0.134 -0.677", "O 2.580 -0.792 -0.592", "O -0.094 -0.627 -1.206", "O -1.597 -0.021 1.615", "Si -2.565 -1.294 1.043", "O 0.706 0.381 0.941", "H 1.971 1.566 -2.512", "H 2.493 2.216 -0.933", "H 0.791 2.401 -1.457", "H 2.541 -1.694 -0.236", "H -0.331 0.215 1.270", "H -3.186 -0.916 -0.243", "H -3.598 -1.554 2.067", "H -1.632 -2.426 0.896", "H 1.298 0.627 1.674", "H -0.272 -0.728 -2.153", "H -2.014 0.785 1.968"]}, "run_times": ["search by a learned potential (OrbMol-v2) plus a model of solvation, 3 runs (11 to 18 atoms): 84 to 1,412 s each on 16 vCPUs (AMD EPYC, Intel Xeon).", "convergence of saddles, with the descents to their ends, by B3LYP-D4 in C-PCM water, in PySCF, 4 runs (18 atoms): 43 to 485 s each on 4 vCPUs (AMD EPYC, Intel Xeon).", "relaxation of the lowest candidates by B3LYP-D4 in C-PCM water, in PySCF, 9 runs (3 to 18 atoms): 15 to 397 s each on 4 vCPUs (AMD EPYC, Intel Xeon).", "vibrations by B3LYP-D4 in C-PCM water, in PySCF, 5 runs (18 atoms): 171 to 223 s each on 16 vCPUs (AMD EPYC, Intel Xeon).", "def2-TZVPD single points in PySCF, in four functionals in SMD water, and in ωB97M-V also in C-PCM and a vacuum, 11 runs (3 to 18 atoms): 18 to 304 s each on 4 vCPUs (AMD EPYC, Intel Xeon).", "vibrations by B3LYP-D4 in C-PCM water, in PySCF, 5 runs (3 to 14 atoms): 7 to 393 s each on 4 vCPUs (AMD EPYC, Intel Xeon).", "search by a learned potential (OrbMol-v2) plus a model of solvation, 3 runs (3 to 6 atoms): 10 to 19 s each on 4 vCPUs (AMD EPYC)."]}